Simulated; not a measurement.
{"formula": "Na2PaTe3", "space_group": "C2/m", "property": "magnetic ground state among collinear orders", "method": {"name": "r²SCAN+rVV10", "program": "dft", "known_error": "On compounds of Ce, Yb and the actinides in our tests, it told rightly whether a magnet has a net moment or is an antiferromagnet in 29 of 41, and gave moments to 30 of 43 that have no magnetic order. Its competing phases and elements may have used any of our builds. Put on one zero, their energies agreed within 0.13 meV per atom in nine of ten, but about one magnetic run in fifty ended in another state."}, "notes": ["The moments are spins alone, and a site's is that within a sphere whose radius is about 0.4 of its atom's shortest bond.", "Few compounds of Pa have been made, so a missing competing phase is likelier than usual.", "A partly filled 5f shell has several states in r²SCAN, and a calculation can end in one that is up to 0.1 eV per atom above the lowest, with another gap and another ranking of the magnetic orders.", "The moments on protactinium are the spins alone, without the orbital moment, which opposes the spin and is usually as large or larger. The real moments on protactinium, and their order, may be quite different, or they may vanish.", "The fillings of the 5f orbitals in these states weren't compared, so some of the difference between them may not be a coupling of the spins.", "Spin–orbit coupling, which is left out, splits the 5f bands of protactinium, and may change the band gap markedly.", "With moments on an open 5f shell, the gap in r²SCAN+rVV10 was typically one to two thirds of HSE06's in our tests, both without spin–orbit coupling, which may narrow them."], "caution": "Some of these results are doubtful; see the notes after them.", "values": {"magnetic_order": "antiferromagnetic", "kind_of_order_is_decided_in_this_method": true, "net_moment_μB_per_formula_unit": 0.0, "site_moments_μB": {"Pa": [1.07, -1.07]}, "list_of_orders": [{"order": "spins opposed in all of the Pa–Pa pairs at 4.40 Å, all at 4.57 Å and none at 7.82 Å", "energy_meV_per_magnetic_atom": -122}, {"order": "the ground state's order (spins opposed in all of the Pa–Pa pairs at 4.40 Å, all at 4.57 Å and all at 7.82 Å)", "energy_meV_per_magnetic_atom": -122}, {"order": "spins opposed in all of the Pa–Pa pairs at 4.40 Å, none at 4.57 Å and none at 7.82 Å", "energy_meV_per_magnetic_atom": -120}, {"order": "spins opposed in all of the Pa–Pa pairs at 4.40 Å, none at 4.57 Å and all at 7.82 Å", "energy_meV_per_magnetic_atom": -120}, {"order": "parallel spins", "energy_meV_per_magnetic_atom": 0}]}, "structure": {"cell": {"a": 7.799, "b": 13.498, "c": 7.801, "beta": 109.5}, "sites": [["Na", "2a", 0, 0, 0], ["Na", "2d", 0, 0.5, 0.5], ["Na", "4g", 0, 0.3382, 0], ["Pa", "4h", 0, 0.1674, 0.5], ["Te", "4i", 0.2327, 0, 0.7392], ["Te", "8j", 0.2461, 0.1736, 0.261]], "relaxed_in": "r²SCAN+rVV10", "starting_structure": "a calculated one from the Alexandria database"}, "ground_state": {"method": "r²SCAN+rVV10", "program": "dft", "energy_above_hull_meV_per_atom": 0}, "notes_on_the_results": {"notes": ["By their coarse meshes of k-points, the list's energies can be several meV off.", "Spins are opposed in all of the Pa–Pa pairs at 4.49 Å and in all at 4.52 Å. The spins form alternating (010) layers, 2.2 to 4.5 Å apart.", "This is the lowest state found from 11 collinear starts. The list's distances and energies, per Pa, are from rougher runs with fewer k-points, on the structure relaxed from parallel spins. With the two compared states relaxed and with the full k-points, this state lies 138 meV per Pa below parallel spins. The list leaves out further states, from −120 up.", "Its bands and formation energy have no values with spin–orbit coupling, since the further runs for that didn't find the crystal's magnetic state again.", "The sizes of their spin moments in μB with the coupling, and in brackets without it, are: Pa 0.97 (0.95 to 1.08), net 0.00 (1.00) per formula unit."]}}